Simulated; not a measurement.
{"formula": "Ta2Ni9Ge", "space_group": "P4/mmm", "property": "optical response and colour of a metal", "method": {"name": "r²SCAN", "program": "dft", "known_error": "In our tests on 21 metals, its reflectance near 633 nm missed the measured one by 4 percentage points in the median, but by 19 to 28 in copper, TiN and AuAl₂, and in an earlier test by 38 in VN."}, "notes": ["The spectrum is that of independent particles, without local fields or spin–orbit coupling. The free electrons' damping isn't calculated, but taken as 0.1 eV. The transitions between bands are smeared by 0.1 eV, and their lifetimes, which would smooth peaks and dips, are left out.", "A reflectance is a flat surface's at normal incidence, and the colour is that of its mirror reflection in daylight. They and ε are means over polarisations. The film is free-standing and has that mean ε, and the sunlight is AM1.5G. The sphere is far smaller than the wavelength, and a value for a range is a mean over photon energy. The dip is the lowest clear local minimum from 390 to 750 nm, and its place is only rough.", "These are the figures of the magnetic order that is given, and can change much with that order. The plasma energy and colour can be far off if the moments are false.", "The lowest plasmon is taken as the first energy at which ε₁ rises through zero with an ε₂ under 2, or under 5 if that zero is sharp. The strongest peak of energy loss can lie far higher. Over 8 eV ε₁ often grazes zero, so the plasmon can be many eV wide, and another zero could have counted. Its energy hasn't been tested against measurement."], "caution": "The crystal's structure or ground state is in some doubt; see the notes after the results.", "structure": {"cell": {"a": 3.617, "c": 10.765}, "sites": [["Ta", "2g", 0, 0, 0.3266], ["Ni", "1c", 0.5, 0.5, 0], ["Ni", "2e", 0, 0.5, 0.5], ["Ni", "2h", 0.5, 0.5, 0.3335], ["Ni", "4i", 0, 0.5, 0.1642], ["Ge", "1a", 0, 0, 0]], "relaxed_in": "r²SCAN", "starting_structure": "a calculated one from the Alexandria database"}, "values": {"unscreened_plasma_energy_of_free_electrons_eV": 2.13, "least_unscreened_plasma_energy_over_polarisations_eV": 1.22, "polarisation_of_plasmon_and_onset": "across c", "lowest_plasmon_eV": 17.67, "interband_onset_eV": null, "reflectance_percent": {"450 nm": 61, "550 nm": 58, "633 nm": 57, "650 nm": 57}, "permittivity_at_633_nm": {"ε1": 5.7, "ε2": 30}, "dip_in_reflectance": {"wavelength_nm": 630, "reflectance_percent": 57}, "interband_ε2": {"0.5 eV": 21, "0.75 eV": 38, "1 eV": 41, "1.25 eV": 49, "1.5 eV": 55, "2 eV": 31, "3 eV": 22, "5 eV": 8.5}, "colour_CIELAB": {"L*": 81, "a*": 1, "b*": -2, "C*": 2}, "sunlight_absorbed_by_an_opaque_piece_percent": 39, "daylight_through_a_10_nm_film_percent": 14, "width_of_hyperbolic_range_eV": 0.0, "absorption_of_a_small_sphere_in_water_um2_per_um3": {"400 to 700 nm": 9.6, "700 to 1350 nm": 2.6}, "mean_interband_ε2_from_800_to_2500_nm": 42}, "ground_state": {"method": "r²SCAN", "program": "dft", "energy_above_hull_meV_per_atom": 54, "magnetic_order": "ferromagnetic", "kind_of_order_is_decided_in_this_method": false}, "notes_on_the_results": {"notes": ["The free electrons' plasma energy is 2.13 eV (2.5 across c and 1.2 along c). The plasmon is given for light polarised across c, where the crystal conducts best. That polarisation's ε₁ first rises through zero at 0.39 eV, but with an ε₂ of 42 that is too damped to count as a plasmon. The lowest zero that is sharp, or has little loss, is the plasmon at 17.67 eV.", "Up to 8 eV, the mean ε₂ of the transitions between bands has a local peak of 60 at 1.4 eV. For light polarised across c, the ε₂ of the transitions between bands is already over 1 at 0.3 eV, the lowest energy that is looked at, so no onset is given. A clear window, in which it stays under 1 just above the plasmon, is looked for only where the plasmon lies under 5 eV.", "At 633 nm, depending on the polarisation, it reflects 54% across c and 62% along c, a contrast of 8 points.", "The absorption of a small sphere of it in water has no strong, clear peak between 0.5 and 5 eV, but rises to 63 μm² per μm³ by 5 eV. The sphere's plasmon needs ε₁ near −3.5 and a small ε₂.", "From 2.41 eV to 2.64 eV, ε₁ is negative for one polarisation and positive for another, and that is the widest of several such stretches. But to count as hyperbolic it has to be larger in size than ε₂ in both, and no such range is 0.05 eV wide. Within that stretch it comes nearest at 2.54 eV, where ε is 4.9 + 29i across c and −5.1 + 29i along c.", "The remaining notes are on the crystal's structure and ground state.", "The magnetic order is undecided, since the lowest states are too close to rank with confidence. DFT often gives a metal weak moments that the real one lacks, so this one's may not be real."]}, "run_times": {"this_property": ["r²SCAN single point with independent-particle optics (12 atoms, 784 k-points, 196-point k-mesh for the optics, 204 bands, k·p interpolation between the k-points, spin-polarised): 78 s on 16 vCPUs (AMD EPYC)."]}}